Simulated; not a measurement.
{"formula": "Ni8P2S", "space_group": "C2/m", "property": "orbital make-up of the electronic states", "method": {"name": "r²SCAN, with Löwdin's projections of the states", "program": "our DFT code", "known_error": "In our tests on 61 crystals, our DFT code and VASP agreed within 0.05 eV on a centre and 1 point on a share nine times in ten, but another choice of orbitals often changes a share by 10 to 60% of itself, and typically moves a centre by 0.1 eV, or by 0.3 for an early metal's d and 0.7 for a metal's p."}, "notes": ["Our DFT code projects the states on free atoms' orbitals, made orthogonal by Löwdin's method, and our own script averages over energy, so counts and shares are approximate.", "A shell's centre is the mean energy of the middle 80% of its filled states, over all its element's atoms, and its marks are the means around their 10% and 90% points. Its count includes its share of the bonds, so a formally empty shell has one too.", "Energies are from the Fermi level, and states are counted down to −12 eV, or −17 for P 3p and S 3p. A shell may have gaps between its marks, so its centre is a mean and needn't be a level. Weight in a distant band can pull a mark far out, and the centre too.", "Densities of states are of both spins, and are converged to about 5%, except beside narrow peaks and in dips. Those at the Fermi level are averaged over about 0.1 eV, so beside a steep edge they take in its tail.", "The rest of the states lies in shells that aren't named, such as most elements' outer s, or in no orbital, as between the atoms. Most metals' empty p shells aren't projected on, so their neighbours' counts and shares take in part of that weight."], "structure": {"cell": {"a": 13.696, "b": 3.539, "c": 5.185, "beta": 107.11}, "sites": [["Ni", "4i", 0.0913, 0, 0.4455], ["Ni", "4i", 0.1679, 0, 0.971], ["Ni", "4i", 0.2856, 0, 0.6793], ["Ni", "4i", 0.4666, 0, 0.2285], ["P", "4i", 0.3191, 0, 0.3021], ["S", "2a", 0, 0, 0]], "relaxed_in": "r²SCAN", "starting_structure": "a calculated one from the Alexandria database"}, "values": {"filled_shells": {"Ni 3d": {"electrons_per_atom": 8.9, "centre_eV": -2.29, "lower_mark_eV": -4.5, "upper_mark_eV": -0.9}, "P 3p": {"electrons_per_atom": 3.8, "centre_eV": -6.3, "lower_mark_eV": -8.2, "upper_mark_eV": -3.0}, "S 3p": {"electrons_per_atom": 4.6, "centre_eV": -6.99, "lower_mark_eV": -8.4, "upper_mark_eV": -3.3}}, "states_at_the_fermi_level_per_eV_per_atom": 0.55, "mean_states_per_eV_per_atom_in_ranges_from_the_fermi_level": {"−1.5 to 0 eV": 1.3, "−0.3 to 0 eV": 0.49, "0 to 0.3 eV": 0.44, "0 to 1.5 eV": 0.47}, "shares_at_the_fermi_level_percent": {"Ni 3d": 74, "P 3p": 8, "S 3p": 8, "the rest": 10}, "states_at_the_fermi_level_per_eV_per_atom_of_its_element": {"Ni 3d": 0.56, "P 3p": 0.25, "S 3p": 0.49}}, "ground_state": {"method": "r²SCAN", "program": "our DFT code", "energy_above_hull_meV_per_atom": 86, "magnetic_order": "none"}, "notes_on_the_results": {"notes": ["Within 1.5 eV of the Fermi level the density of states, per eV and atom and averaged over about 0.1 eV, is highest (2.28) at −1.10 eV. Within 1.5 eV of the Fermi level it is lowest (0.14) at the upper end of that range."]}, "run_times": {"this_property": ["Our DFT code, r²SCAN single point with density of states (11 atoms, 700 k-points, 4,693-point k-mesh for the density of states): 2.4 min on 16 vCPUs (Intel Xeon)."]}}